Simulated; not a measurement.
{"material": "amorphous InLaO₃ on 4H-SiC", "family": "amorphous insulators on GaN and silicon carbide", "design": {"channel": "4H-SiC", "host": "La", "guest": "In", "share": 0.5, "nitrogen": 0}, "what": "one cell of amorphous InLaO₃", "formula": "In20La20O60", "method": "Quenched from the melt with the learned potential PET-MAD, which also gave the vibrations, and relaxed with its cell in r²SCAN (our DFT code). The gap with vibrations is from one snapshot, so its difference from the gap at rest is noisy. A gap is at Γ. It passes over one filled level for every 20 anions, and up to as many empty ones that are spread over fewer than ten atoms. The optical permittivity is from r²SCAN in VASP.", "check_against_measurements": {"summary": "Barriers for holes were compared with 18 photoemission values from three groups, mostly of simple oxides on GaN. A change of insulator within one group's values was 0.63 eV off, against 1.03 eV for predicting no change, but among the metal oxides alone it was hardly better than predicting no change. Barriers for electrons failed the same check (1.6 eV off, no better than no change), and oxynitrides, the interface's own dipole and the other properties are unchecked.", "properties": {"barrier for holes": {"bar": "missed, with an error in a change of 0.63 eV, where 0.5 was allowed and predicting no change gives 1.03", "least_change_taken_as_resolved": "0.65 eV"}}, "failed": {"barrier for electrons": "an error in a change of 1.63 eV, against a bar of 0.50 and 1.60 for predicting no change"}}, "known_limit": "Against 12 measured cases on GaN and SiC, ten of this method's conduction edges were within about 0.8 eV, as often high as low. MgO's was about 3 eV too low, and that of an oxide of Al and Ti 1.5 eV too high. So a change in the barrier for electrons between insulators was no better than predicting none.", "caveats": ["By our own rule, a cell is partly crystallised if its cations' strongest Bragg peak is over half a perfect crystal's. Glassy ones have 0.15 to 0.4 of it, and some lie between.", "The hybrid's gaps of these glasses can miss those of real films by about 2 eV either way. Silica's is 9.9 eV against a measured 8.9 (Afanas'ev and Stesmans, 2000), and MgO's barriers on GaN are 2.3 eV for holes and 0.1 for electrons, against a measured 1.2 and 2.8 (Supardan and colleagues, 2019)."], "quench_ps": 14.7, "partly_crystallised": false, "density_g_cm3": 6.416, "optical_permittivity_zz": 4.192, "gap_ev": {"r2scan": 2.46, "hse06": 3.386, "dielectric_dependent_pbe0": 4.015, "dielectric_dependent_pbe0_with_vibrations": 3.908}, "cations": {"In": {"anions_around": 5.35, "median_bond_angstrom": 2.144}, "La": {"anions_around": 6.65, "median_bond_angstrom": 2.476}}, "largest_force_left_ev_angstrom": 0.026, "structure_from_learned_potential": {"lattice_angstrom": [[11.646, 0.0, 0.0], [0.0, 11.646, 0.0], [0.0, 0.0, 11.646]], "sites_fractional": [["O", 0.8363, 0.7644, 0.6911], ["In", 0.4421, 0.0739, 0.6791], ["In", 0.1596, 0.0986, 0.691], ["O", 0.9338, 0.4519, 0.9112], ["In", 0.6818, 0.8515, 0.7118], ["O", 0.4272, 0.648, 0.0873], ["La", 0.2335, 0.8484, 0.5583], ["In", 0.3194, 0.0694, 0.3828], ["O", 0.5513, 0.2129, 0.6519], ["La", 0.4927, 0.9268, 0.1135], ["La", 0.0428, 0.5594, 0.0707], ["O", 0.9826, 0.3315, 0.5143], ["O", 0.8082, 0.1889, 0.7368], ["O", 0.0537, 0.1023, 0.0914], ["O", 0.7437, 0.2826, 0.2119], ["In", 0.5694, 0.694, 0.9699], ["O", 0.1098, 0.003, 0.8654], ["O", 0.9448, 0.5509, 0.6703], ["In", 0.0865, 0.2304, 0.4031], ["O", 0.2065, 0.5826, 0.9359], ["O", 0.2311, 0.913, 0.3475], ["In", 0.0843, 0.586, 0.7965], ["O", 0.4159, 0.9925, 0.5194], ["O", 0.4607, 0.0496, 0.2749], ["O", 0.6079, 0.7317, 0.5951], ["O", 0.2352, 0.2016, 0.2811], ["O", 0.271, 0.9114, 0.0565], ["O", 0.9428, 0.7974, 0.4361], ["O", 0.4579, 0.3382, 0.1692], ["La", 0.9288, 0.3434, 0.71], ["La", 0.0957, 0.538, 0.517], ["La", 0.1117, 0.9276, 0.1831], ["O", 0.9786, 0.6896, 0.912], ["O", 0.1524, 0.4385, 0.7154], ["O", 0.6843, 0.47, 0.7169], ["O", 0.4761, 0.7889, 0.2923], ["La", 0.3128, 0.7681, 0.8674], ["O", 0.2447, 0.225, 0.9853], ["In", 0.775, 0.8748, 0.0235], ["La", 0.6804, 0.1168, 0.8905], ["O", 0.7194, 0.2537, 0.4668], ["O", 0.0557, 0.9697, 0.6162], ["O", 0.7634, 0.966, 0.5595], ["La", 0.986, 0.8584, 0.7829], ["In", 0.3374, 0.5079, 0.0402], ["O", 0.6755, 0.0197, 0.0683], ["La", 0.2919, 0.705, 0.2815], ["La", 0.5842, 0.6199, 0.2595], ["In", 0.9283, 0.9645, 0.4833], ["O", 0.8565, 0.9774, 0.8922], ["La", 0.7783, 0.3851, 0.0436], ["La", 0.8093, 0.6034, 0.829], ["O", 0.4755, 0.8434, 0.9332], ["In", 0.2734, 0.045, 0.9375], ["O", 0.2098, 0.1526, 0.5177], ["O", 0.4494, 0.0875, 0.9693], ["La", 0.8523, 0.3911, 0.3531], ["La", 0.8869, 0.7236, 0.2597], ["O", 0.7002, 0.0409, 0.3226], ["O", 0.3023, 0.9944, 0.7584], ["O", 0.3082, 0.2235, 0.7138], ["O", 0.4732, 0.6117, 0.831], ["La", 0.7989, 0.6583, 0.5235], ["In", 0.5536, 0.4455, 0.8413], ["O", 0.9051, 0.8971, 0.1487], ["O", 0.7089, 0.7789, 0.8799], ["In", 0.1405, 0.2544, 0.1368], ["O", 0.0046, 0.299, 0.2464], ["In", 0.4414, 0.2545, 0.0171], ["In", 0.333, 0.3786, 0.2985], ["La", 0.8476, 0.1022, 0.1958], ["In", 0.2267, 0.3299, 0.8339], ["In", 0.3159, 0.3208, 0.5634], ["In", 0.7089, 0.132, 0.6014], ["O", 0.4203, 0.4667, 0.6259], ["O", 0.4038, 0.5435, 0.3134], ["O", 0.6623, 0.7619, 0.116], ["O", 0.6035, 0.005, 0.7306], ["In", 0.466, 0.637, 0.6509], ["O", 0.3858, 0.3943, 0.909], ["O", 0.143, 0.7392, 0.7226], ["La", 0.5942, 0.3903, 0.5486], ["O", 0.6872, 0.5057, 0.4132], ["O", 0.3708, 0.7775, 0.6758], ["O", 0.0699, 0.2211, 0.796], ["O", 0.2089, 0.3894, 0.436], ["In", 0.9793, 0.1146, 0.9231], ["O", 0.2132, 0.43, 0.1472], ["O", 0.8449, 0.2023, 0.9978], ["O", 0.9876, 0.0755, 0.3588], ["O", 0.7109, 0.7441, 0.3618], ["La", 0.5914, 0.9025, 0.4136], ["O", 0.6044, 0.2995, 0.9394], ["O", 0.2243, 0.6795, 0.4623], ["La", 0.5836, 0.2051, 0.3033], ["O", 0.9388, 0.5652, 0.4037], ["O", 0.0958, 0.716, 0.1881], ["O", 0.8655, 0.5324, 0.1653], ["O", 0.4361, 0.2889, 0.4298], ["O", 0.6614, 0.536, 0.9657]]}, "structure_after_r2scan": {"lattice_angstrom": [[11.446, -0.239, -0.77], [-0.239, 11.68, 0.532], [-0.77, 0.532, 11.761]], "sites_fractional": [["O", 0.8254, 0.7606, 0.6877], ["In", 0.4109, 0.0201, 0.6582], ["In", 0.1234, 0.1422, 0.6489], ["O", 0.9264, 0.4609, 0.9457], ["In", 0.671, 0.8494, 0.6981], ["O", 0.4525, 0.6384, 0.08], ["La", 0.1623, 0.8579, 0.5358], ["In", 0.3446, 0.0517, 0.3691], ["O", 0.4976, 0.1938, 0.6652], ["La", 0.503, 0.9206, 0.1067], ["La", 0.0475, 0.5614, 0.0857], ["O", 0.0272, 0.2746, 0.5181], ["O", 0.745, 0.2285, 0.7104], ["O", 0.0445, 0.1071, 0.1007], ["O", 0.7531, 0.2737, 0.2182], ["In", 0.5696, 0.6948, 0.9613], ["O", 0.0935, 0.9754, 0.9276], ["O", 0.9156, 0.5433, 0.701], ["In", 0.1161, 0.2121, 0.3886], ["O", 0.2065, 0.6107, 0.9489], ["O", 0.2438, 0.8992, 0.3457], ["In", 0.07, 0.6047, 0.8074], ["O", 0.4954, 0.0299, 0.4968], ["O", 0.475, 0.0404, 0.2586], ["O", 0.5742, 0.7464, 0.5778], ["O", 0.2563, 0.1965, 0.277], ["O", 0.2938, 0.899, 0.0482], ["O", 0.9614, 0.8118, 0.448], ["O", 0.466, 0.3487, 0.167], ["La", 0.8959, 0.3477, 0.7765], ["La", 0.1473, 0.4732, 0.5541], ["La", 0.1249, 0.9145, 0.1433], ["O", 0.9797, 0.7016, 0.9162], ["O", 0.1198, 0.4529, 0.7546], ["O", 0.6902, 0.4609, 0.7427], ["O", 0.4796, 0.7784, 0.2817], ["La", 0.3069, 0.7861, 0.8573], ["O", 0.243, 0.2177, 0.9942], ["In", 0.7714, 0.8832, 0.0075], ["La", 0.6481, 0.1326, 0.8727], ["O", 0.7161, 0.2426, 0.4706], ["O", 0.0273, 0.9922, 0.612], ["O", 0.7529, 0.9677, 0.5723], ["La", 0.9728, 0.8784, 0.7801], ["In", 0.3417, 0.5081, 0.0355], ["O", 0.689, 0.0234, 0.0588], ["La", 0.2983, 0.699, 0.318], ["La", 0.5894, 0.615, 0.2597], ["In", 0.8922, 0.9792, 0.4653], ["O", 0.8374, 0.9887, 0.8708], ["La", 0.7675, 0.3868, 0.0491], ["La", 0.7965, 0.6118, 0.8368], ["O", 0.4836, 0.8528, 0.9263], ["In", 0.2676, 0.0492, 0.9312], ["O", 0.2567, 0.1069, 0.5159], ["O", 0.4477, 0.0977, 0.9713], ["La", 0.8751, 0.3817, 0.3672], ["La", 0.8887, 0.7256, 0.2573], ["O", 0.7454, 0.0213, 0.3338], ["O", 0.2639, 0.0265, 0.7575], ["O", 0.2418, 0.2828, 0.6765], ["O", 0.4483, 0.6336, 0.808], ["La", 0.8426, 0.6502, 0.5297], ["In", 0.5258, 0.4582, 0.8172], ["O", 0.9165, 0.8926, 0.1376], ["O", 0.7041, 0.7811, 0.8721], ["In", 0.1411, 0.2567, 0.1307], ["O", 0.0155, 0.301, 0.2374], ["In", 0.4438, 0.2596, 0.0227], ["In", 0.3478, 0.3748, 0.2959], ["La", 0.8601, 0.1012, 0.1902], ["In", 0.2134, 0.3212, 0.8366], ["In", 0.3657, 0.2856, 0.5637], ["In", 0.6594, 0.1146, 0.5953], ["O", 0.4419, 0.4642, 0.6364], ["O", 0.4096, 0.5426, 0.314], ["O", 0.6837, 0.7558, 0.1134], ["O", 0.5913, 0.9944, 0.7303], ["In", 0.4206, 0.667, 0.6282], ["O", 0.3727, 0.4027, 0.9083], ["O", 0.1211, 0.7576, 0.7168], ["La", 0.6254, 0.388, 0.5651], ["O", 0.7224, 0.4954, 0.4284], ["O", 0.3514, 0.8424, 0.6551], ["O", 0.053, 0.206, 0.7991], ["O", 0.237, 0.3652, 0.431], ["In", 0.9695, 0.1065, 0.9282], ["O", 0.2188, 0.4265, 0.1385], ["O", 0.842, 0.2251, 0.9584], ["O", 0.0048, 0.0658, 0.357], ["O", 0.7255, 0.7385, 0.3636], ["La", 0.6034, 0.8863, 0.4081], ["O", 0.5909, 0.3066, 0.9347], ["O", 0.2629, 0.6587, 0.5123], ["La", 0.5936, 0.2021, 0.3091], ["O", 0.981, 0.5412, 0.4456], ["O", 0.1014, 0.7131, 0.2052], ["O", 0.8714, 0.5354, 0.1841], ["O", 0.4732, 0.299, 0.4262], ["O", 0.645, 0.5359, 0.9573]]}, "run_times": ["r²SCAN and HSE06 on the channel's crystal in our DFT code (8 atoms): 8 s on 16 vCPUs (Intel Xeon).", "melt, quench and vibrations of the glass with PET-MAD, 6 runs (100 atoms): 862 to 1,964 s each on 4 vCPUs (AMD EPYC, Intel Xeon).", "r²SCAN relaxation of the glass in our DFT code, 6 runs (100 atoms): 172 to 938 s each on 16 vCPUs (AMD EPYC, Intel Xeon).", "levels of the glass in our DFT code, once with HSE06 and twice with dielectric-dependent PBE0, 6 runs (100 atoms): 306 to 519 s each on 16 vCPUs (AMD EPYC, Intel Xeon).", "melt and quench of the insulator on the channel with PET-MAD, 10 runs (275 atoms): 646 to 1,618 s each on 16 vCPUs (AMD EPYC, Intel Xeon).", "r²SCAN relaxation of the stack in our DFT code, 10 runs (371 atoms): 220 to 592 s each on 16 vCPUs (AMD EPYC, Intel Xeon)."]}